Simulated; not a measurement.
{"formula": "BiPdTeO6", "space_group": "P-31c", "property": "a calculation that gave no result", "of": {"calculation": "magnetocrystalline anisotropy", "settings": {"functional": "r2SCAN", "self-consistent": false}}, "method": {"name": "magnetocrystalline anisotropy, for the crystal as relaxed in r²SCAN", "program": "dft"}, "notes": ["The remaining notes are on the crystal's structure and ground state.", "r²SCAN can choose the wrong magnetic order, or give one to a crystal that really has none."], "caution": "The crystal's structure or ground state is in some doubt; see the notes after the results.", "structure": {"cell": {"a": 5.308, "c": 9.894}, "sites": [["Bi", "2b", 0, 0, 0], ["Pd", "2c", "1/3", "2/3", 0.25], ["Te", "2d", "2/3", "1/3", 0.25], ["O", "12i", 0.0218, 0.3739, 0.6398]], "relaxed_in": "r²SCAN", "starting_structure": "a calculated one from the Alexandria database"}, "ground_state": {"method": "r²SCAN", "program": "dft", "energy_above_hull_meV_per_atom": 7, "magnetic_order": "antiferromagnetic"}, "notes_on_the_results": {"notes": ["The anisotropy is not settled, since second variation couldn't be solved, and self-consistent runs alone aren't made for an order of so low a symmetry. The finest k-mesh has 75 points, with a smearing of 0.05 eV.", "The remaining notes are on the crystal's structure and ground state.", "A distortion to a lower symmetry strains the crystal by up to 1.9% and shifts atoms by up to 0.06 Å, which is averaged out in the structure that is given.", "Without a U, the gap in r²SCAN of a compound with moments on an open d shell can be several times too narrow."]}, "run_times": {"this_calculation": ["r²SCAN single point with force-theorem magnetic anisotropy, stopped by an error (18 atoms, 75 k-points, spin-polarised): 53 s on 16 vCPUs (AMD EPYC).", "r²SCAN single point (18 atoms, 75 k-points, spin-polarised): 27 s on 16 vCPUs (AMD EPYC).", "pymatgen, Ewald sums of magnetic dipoles: 1 s on 4 vCPUs (Intel Xeon).", "Together these used 21 vCPU-minutes."]}}